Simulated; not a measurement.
{"material": "MoP on AlN(000-1)", "family": "contacts to nitride semiconductors", "design": {"semiconductor": "AlN", "face": "(000-1)", "contact": "MoP"}, "name": "MoP on AlN(000-1)", "semiconductor": "AlN", "semiconductor_face": "(000-1)", "contact": "MoP", "contact_structure": "relaxed from COD 1539074", "contact_space_group": "P-6m2", "spin": "none, so any magnetic order is left out", "terminating_element": null, "segregated_element": null, "method": "Periodic cells of alternating semiconductor and contact, each with two interfaces and its own orientation of the contact, which takes the strain. The learned potential PET-MAD chose each cell's endings and arrangement. Our DFT code then relaxed all but the semiconductor's middle in r²SCAN (PAW, 480 eV). A barrier joins r²SCAN's Fermi level to the bulk's HSE06 band edges through the electrostatic potential in that middle, with spin–orbit coupling in the valence edge. It is the named face's, and the interface energy is the mean of that face's and the opposite one's. The interface energy is against the bulk semiconductor and the strained contact, whose strain energy is the learned potential's, at the chemical potentials given, which are in the middle of any range that is left free, and against the pure element for any added atoms. That with no reservoir has each cell at the potentials that favour it least, of those that the two crystals allow. A relaxation has settled once its forces are under 0.12 eV/Å and the next step promises under 0.03 eV, or once they are under 0.35 eV/Å and two steps have gained under 0.03 eV.", "check_against_measurements": {"summary": "This method failed its comparison with measurements on such contacts. Against published electron barriers of 13 contacts on GaN and AlN, it was 1.16 eV off (root mean square), though studies of n-type and p-type layers differ by more than that among themselves. Within one study, the difference between two contacts was 1.00 eV off, which is worse than the 0.42 eV of predicting none. AlGaN₂, BN, most compounds and interface energies are unchecked. That comparison came before the search was made to favour stoichiometric faces, and a rerun of most of its cases was still worse than predicting none. The calculated gaps of GaN and AlN are 3.15 and 5.61 eV, against a measured 3.43 (Liu et al., MRS Proceedings) and 6.02 (Physical Review B 82, 075208, 2010). So these values are this method's, and aren't known to be a real contact's.", "properties": {}}, "notes": ["with one cell, the barrier is that of the arrangement found, and another search could give a different one", "on this polar face the barrier is rough, as the potential's slope in the semiconductor's middle is followed in a straight line to the face", "every interface is clean and at 0 K; the search lets the outer 3 to 4 Å of each crystal mix, which for a reactive metal can take up most or all of the contact, as that may be only 11 Å thick", "the search is short and can miss the lowest arrangement, and the barriers have no image lowering or band bending", "the k-mesh is shifted to leave out the zone's centre, so states at a band's very edge aren't sampled; a negative barrier means that the Fermi level lies in the band, and its size is rough", "VASP supplied the band edges' small steps from the k-mesh to the true extrema, and the spin–orbit shift", "in choosing the cells, any more or less N than a stoichiometric face has was priced at whichever end of the semiconductor's range of chemical potentials favours it least", "the search could add or remove outer atoms, so the element that meets the contact needn't be the one that usually ends this face"], "caution": "Some of these results are doubtful; see the notes after them.", "electron_barrier_eV": -0.44, "hole_barrier_eV": 6.04, "hse06_band_gap_eV": 5.61, "interface_energy_J_per_m2": 2.05, "interface_energy_with_no_reservoir_J_per_m2": 2.73, "values_are": "means over the cells", "cells_without_a_result": 0, "barrier_standard_error_eV": 0.27, "barrier_standard_error_is": "from the 0.27 eV by which such a contact's cells usually scatter", "chemical_potentials_against_the_elements_eV": {"Al": -1.63, "N": -1.63, "Mo": -0.71, "P": -0.71}, "cells": [{"contact_face": "(0001)", "contact_strains_percent": [-4.0, -4.0], "area_angstrom2": 25.1, "formula": "Al27Mo12N27P15", "electron_barrier_eV": -0.44, "hole_barrier_eV": 6.04, "interface_energy_J_per_m2": 2.05, "rough_electron_barrier_at_the_opposite_face_eV": 2.17, "k_mesh": [6, 6, 1], "largest_force_eV_per_angstrom": 0.116, "relaxation_settled": true, "thickest_mixed_layer_angstrom": 0.0, "contact_atoms": 27, "contact_atoms_over_3.6_angstrom_from_the_semiconductors": 21, "structure_from_the_learned_potential": {"lattice_angstrom": [[4.659, 2.69, 0.0], [-4.659, 2.69, 0.0], [-0.008, -1.806, 37.656]], "species": ["P", "P", "P", "Mo", "Mo", "Mo", "P", "P", "P", "Al", "Al", "Al", "N", "N", "N", "Al", "Al", "Al", "N", "N", "N", "Al", "Al", "Al", "N", "N", "N", "Al", "Al", "Al", "N", "N", "N", "Al", "Al", "Al", "N", "N", "N", "Al", "Al", "Al", "N", "N", "N", "Al", "Al", "Al", "N", "N", "N", "Al", "Al", "Al", "N", "N", "N", "Al", "Al", "Al", "N", "N", "N", "P", "P", "P", "Mo", "Mo", "Mo", "P", "P", "P", "Mo", "Mo", "Mo", "P", "P", "P", "Mo", "Mo", "Mo"], "cartesian_positions_angstrom": [[1.555, 2.697, -15.854], [-1.551, 2.697, -15.854], [-4.656, 2.697, -15.854], [0.004, 1.798, -14.23], [-3.102, 1.798, -14.23], [-1.549, 4.488, -14.23], [-4.654, 2.693, -12.623], [1.558, 2.693, -12.623], [-1.548, 2.693, -12.623], [-1.551, 2.689, -10.208], [0.002, 5.379, -10.208], [1.555, 2.689, -10.208], [1.555, 0.896, -9.672], [-1.551, 0.896, -9.672], [0.002, 3.585, -9.672], [0.0, 3.586, -7.73], [1.553, 0.896, -7.73], [-1.552, 0.896, -7.73], [-1.552, 2.689, -7.182], [0.001, -0.001, -7.182], [1.554, 2.689, -7.182], [-1.551, 2.689, -5.259], [0.001, -0.0, -5.259], [1.554, 2.689, -5.259], [1.554, 0.895, -4.693], [-1.553, 0.896, -4.693], [0.001, 3.586, -4.692], [1.553, 0.897, -2.781], [-1.553, 0.897, -2.781], [0.0, 3.586, -2.781], [-1.553, 2.69, -2.193], [0.0, 0.0, -2.193], [1.553, 2.69, -2.193], [-1.553, 2.69, -0.294], [0.0, 0.0, -0.294], [1.553, 2.69, -0.294], [1.553, 0.897, 0.294], [-1.553, 0.897, 0.294], [0.0, 3.586, 0.294], [1.553, 0.897, 2.193], [-1.553, 0.897, 2.193], [0.0, 3.586, 2.193], [-1.553, 2.69, 2.781], [0.0, 0.0, 2.781], [1.553, 2.69, 2.781], [-1.552, 2.69, 4.655], [0.001, 0.0, 4.655], [1.554, 2.69, 4.655], [1.553, 0.897, 5.298], [-1.553, 0.897, 5.298], [0.0, 3.586, 5.298], [-1.554, 0.898, 7.156], [1.552, 0.897, 7.156], [-0.001, 3.588, 7.156], [-1.553, 2.69, 7.821], [1.552, 2.69, 7.821], [-0.001, 0.001, 7.821], [-1.552, 2.691, 9.666], [-4.658, 2.691, 9.666], [1.554, 2.691, 9.666], [-3.105, 3.587, 10.312], [-1.552, 0.897, 10.312], [0.001, 3.587, 10.312], [1.545, 0.895, 12.1], [-0.008, 3.585, 12.1], [3.098, 3.585, 12.1], [1.546, 2.69, 13.614], [4.652, 2.69, 13.614], [-1.56, 2.69, 13.614], [3.1, 3.587, 15.277], [-0.006, 3.587, 15.277], [1.547, 0.897, 15.277], [1.548, 2.69, 16.892], [-1.558, 2.69, 16.892], [4.654, 2.69, 16.892], [1.547, 0.895, 18.533], [3.1, 3.585, 18.533], [-0.006, 3.585, 18.533], [1.548, 2.687, 20.164], [-1.558, 2.687, 20.164], [4.654, 2.687, 20.164]]}, "structure_relaxed_in_r2scan": {"lattice_angstrom": [[4.659, 2.69, 0.0], [-4.659, 2.69, 0.0], [-0.008, -1.797, 37.61]], "species": ["P", "P", "P", "Mo", "Mo", "Mo", "P", "P", "P", "Al", "Al", "Al", "N", "N", "N", "Al", "Al", "Al", "N", "N", "N", "Al", "Al", "Al", "N", "N", "N", "Al", "Al", "Al", "N", "N", "N", "Al", "Al", "Al", "N", "N", "N", "Al", "Al", "Al", "N", "N", "N", "Al", "Al", "Al", "N", "N", "N", "Al", "Al", "Al", "N", "N", "N", "Al", "Al", "Al", "N", "N", "N", "P", "P", "P", "Mo", "Mo", "Mo", "P", "P", "P", "Mo", "Mo", "Mo", "P", "P", "P", "Mo", "Mo", "Mo"], "cartesian_positions_angstrom": [[1.556, 2.698, -15.869], [-1.55, 2.698, -15.869], [-4.656, 2.698, -15.869], [0.003, 1.798, -14.24], [-3.103, 1.798, -14.24], [-1.55, 4.488, -14.24], [-4.656, 2.698, -12.641], [1.556, 2.698, -12.641], [-1.55, 2.698, -12.641], [-1.552, 2.691, -10.275], [0.001, 5.381, -10.275], [1.554, 2.691, -10.275], [1.554, 0.898, -9.663], [-1.552, 0.898, -9.663], [0.001, 3.588, -9.663], [0.001, 3.588, -7.774], [1.554, 0.898, -7.774], [-1.552, 0.898, -7.774], [-1.552, 2.691, -7.164], [0.001, 0.001, -7.164], [1.554, 2.691, -7.164], [-1.553, 2.69, -5.278], [0.0, 0.0, -5.278], [1.553, 2.69, -5.278], [1.553, 0.897, -4.669], [-1.553, 0.897, -4.669], [0.0, 3.587, -4.669], [1.553, 0.897, -2.781], [-1.553, 0.897, -2.781], [0.0, 3.586, -2.781], [-1.553, 2.69, -2.193], [0.0, 0.0, -2.193], [1.553, 2.69, -2.193], [-1.553, 2.69, -0.294], [0.0, 0.0, -0.294], [1.553, 2.69, -0.294], [1.553, 0.897, 0.294], [-1.553, 0.897, 0.294], [0.0, 3.586, 0.294], [1.553, 0.897, 2.193], [-1.553, 0.897, 2.193], [0.0, 3.586, 2.193], [-1.553, 2.69, 2.781], [0.0, 0.0, 2.781], [1.553, 2.69, 2.781], [-1.554, 2.688, 4.676], [-0.001, -0.002, 4.676], [1.552, 2.688, 4.676], [1.552, 0.895, 5.279], [-1.554, 0.895, 5.279], [-0.001, 3.585, 5.279], [-1.555, 0.893, 7.174], [1.551, 0.893, 7.174], [-0.002, 3.583, 7.174], [-1.555, 2.686, 7.778], [1.551, 2.686, 7.778], [-0.002, -0.004, 7.778], [-1.556, 2.685, 9.678], [-4.662, 2.685, 9.678], [1.55, 2.685, 9.678], [-3.109, 3.581, 10.234], [-1.556, 0.891, 10.234], [-0.003, 3.581, 10.234], [1.549, 0.895, 12.068], [-0.004, 3.585, 12.068], [3.102, 3.585, 12.068], [1.549, 2.691, 13.548], [4.655, 2.691, 13.548], [-1.557, 2.691, 13.548], [3.101, 3.592, 15.236], [-0.004, 3.592, 15.236], [1.548, 0.902, 15.236], [1.548, 2.691, 16.859], [-1.558, 2.691, 16.859], [4.654, 2.691, 16.859], [1.548, 0.899, 18.487], [3.101, 3.589, 18.487], [-0.005, 3.589, 18.487], [1.548, 2.69, 20.107], [-1.558, 2.69, 20.107], [4.654, 2.69, 20.107]]}}], "notes_on_the_results": {"notes": ["at electron barriers under 0.06 eV the Fermi level is inside r²SCAN's own conduction band, whose electrons may hold the barrier up", "the search could add or remove atoms at the chemical potentials given, as if from a reservoir, and the interface energy includes what that gained; had the two crystals been their only source, with pure elements left over, the same cells would give 2.73 J/m², or less if those elements reacted in turn"]}, "run_times": ["structure search with the learned potential PET-MAD, 3 runs (81 to 187 atoms): 301 to 706 s each on 16 vCPUs (Intel Xeon).", "r²SCAN relaxation in our DFT code (81 atoms): 152 s on 16 vCPUs (Intel Xeon).", "r²SCAN single point in our DFT code (81 atoms): 137 s on 16 vCPUs (AMD EPYC)."]}